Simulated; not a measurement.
{"formula": "CsPbCl3", "space_group": "Pm-3m", "property": "the thermal expansion, the Grüneisen parameter, and the volume and bulk modulus when warm", "method": {"name": "quasi-harmonic phonons, starting from the crystal as relaxed in r²SCAN+rVV10", "program": "The DFT code; the learned potential PET-OMAD; the learned potential PET-MAD; the learned potential PET-OMat", "settings": {"functional": "PBEsol", "axes": false}, "run_in": "PBEsol", "in_general": "Phonons at a few wavevectors are calculated with the crystal pulled and pushed, after relaxing it in the chosen functional. Grüneisen's relation gives the expansion, at the volume of 0 K. Further anharmonicity and magnetic disorder are left out. For 50 simple crystals at 300 K, PBEsol and r²SCAN were typically 5–10% off measurement, and one time in ten a quarter off (Adachi, 2009; Corruccini and Gniewek, 1961; others). The DFT code gives the forces and stresses. Our own scripts take the compliance and the phonons by finite differences, and sum over the modes. Learned potentials, on structures that they relaxed, usually guide the choice of wavevectors and swelling."}, "structure": {"cell": {"a": 5.627}, "sites": [["Cs", "1a", 0, 0, 0], ["Pb", "1b", 0.5, 0.5, 0.5], ["Cl", "3c", 0, 0.5, 0.5]], "relaxed_in": "r²SCAN+rVV10", "starting_structure": "a calculated one from the Materials Project"}, "values": {"mean_linear_thermal_expansion_at_300_K_by_PBEsol_in_10⁻⁶/K": null, "mean_linear_thermal_expansion_from_300_to_1000_K_by_PBEsol_in_10⁻⁶/K": null, "mean_Grüneisen_parameter_at_300_K_by_PBEsol": null, "thermal_pressure_coefficient_at_300_K_by_PBEsol_in_MPa/K": null, "Reuss_bulk_modulus_at_300_K_by_PBEsol_in_GPa": null, "heat_capacity_at_constant_pressure_at_300_K_by_PBEsol_in_J/(K·mol_of_atoms)": null, "volume_at_300_K_with_vibrations_by_PBEsol_in_Å³_per_atom": null, "mean_linear_thermal_expansion_at_300_K_in_the_full_quasi-harmonic_approximation_by_PBEsol_in_10⁻⁶/K": null, "share_of_the_positive_part_of_the_expansion_at_300_K_that_modes_with_a_negative_Grüneisen_parameter_cancel_by_PBEsol_in_%": null}, "notes_on_the_results": {"notes": ["Thermal expansion, quasi-harmonic to first order, in the DFT code with PBEsol, after relaxing the crystal again in that method, to 35.46 Å³ per atom. There is no quasi-harmonic expansion, since in the learned potentials PET-OMAD, PET-MAD and PET-OMat, which relax the structure in place of DFT, the crystal has imaginary modes of 48i, 58i and 47i cm⁻¹ at rest or under a slight strain, and in DFT too a frozen phonon at q = (1/2, 1/2, 1/2) that moves Cl the furthest lowers its energy, by 10.2 meV per atom with nothing relaxed. Here q is in the reciprocal axes of the conventional cell."]}, "run_times": {"this_calculation": ["PBEsol single point, 3 runs: from 2 s (5 atoms, 54 k-points) to 3 s (10 atoms, 5×5×5 k-mesh) on 4 vCPUs, summing to 7 s.", "PBEsol relaxation, 2 runs (5 atoms, 4 steps): 5 s (256 k-points) and 8 s (54 k-points) on 4 vCPUs.", "The learned potential PET-OMAD, relaxation, and quasi-harmonic phonons in supercells (5-atom unit cell): 41 s on 4 vCPUs (AMD EPYC).", "The learned potential PET-MAD, relaxation, and quasi-harmonic phonons in supercells (5-atom unit cell): 31 s on 4 vCPUs (AMD EPYC).", "The learned potential PET-OMat, relaxation, and quasi-harmonic phonons in supercells (5-atom unit cell): 26 s on 4 vCPUs (AMD EPYC).", "The learned potential PET-MAD, search for soft phonons and shears in small supercells, with nothing relaxed (5-atom unit cell, 13 irreducible q-points): 41 s on 4 vCPUs (AMD EPYC).", "The learned potential PET-OMat, search for soft phonons and shears in small supercells, with nothing relaxed (5-atom unit cell, 13 irreducible q-points): 38 s on 4 vCPUs (AMD EPYC).", "Together these used 13 vCPU-minutes."]}}